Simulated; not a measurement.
{"property": "core-level binding energies and their shifts (XPS)", "surface": "Ir(111), with a quarter layer of O in fcc hollows (2×2)", "species": "Br (bromine atom), adsorbed whole. It is bonded to 1 Ir of the surface.", "structure_from": "r²SCAN+rVV10 in our DFT code relaxed it, after a search with a learned potential. It's the lowest structure found in which the adsorbate stays whole, and its reactions, which may lead lower, weren't searched for. In that functional it lies at -2.80 eV from the clean slab and the free adsorbate.", "series": ["Core levels after adsorption of single atoms on Ir(111), with a quarter layer of O in fcc hollows (2×2), changing the element"], "slab": "The slab was cut from the bulk crystal, with 4 atomic layers. The lowest 2 are held at the bulk's places. Here its cell has 64 Ir, 4 O and Br in all, on 1.02 nm², which makes 0.98 of the added species per nm².", "definition": "A binding energy is the energy that takes one electron out of that atom's core shell, with the other electrons relaxed and the nuclei held, as in the main line of an X-ray photoelectron spectrum (XPS). It counts from the Fermi level. For a shift from a gas, the clean face's work function is added. A shift is this line less the other, so that a positive one is a higher binding energy. Its initial-state part is the change in the depth of the shell's Kohn–Sham level without a hole, and its final-state part is the rest, which is negative where the hole is better screened. Satellites, multiplets and vibrations are left out.", "method": "Plane-wave PAW DFT in VASP 6.6.1, in r²SCAN, RPBE and PBEsol, all on that one structure, with a cutoff of 450 eV, real-space projectors, Gaussian smearing of 0.15 eV, a shifted 3×3 mesh, and the Coulomb kernel cut off across the vacuum. The PAW files are Ir, O and Br_GW. Each energy is the difference of two self-consistent total energies, with and without the hole (ΔSCF). The hole is spherical and has no spin, and the rest of the core is frozen. The runs have no spin. The electron goes to the Fermi level. Our own classical correction, for a charge and its mirror image with the calculated dipole, takes out the repulsion of the hole's periodic images. Charges are Bader's, from critic2, and count the hole's own. They're only a rough guide to a shift, since a hole makes its atom's basin swell, and the border between two atoms of one element moves easily. So a species' gain of Bader electrons overstates what the hole draws from the slab, most of all where its atom is bonded to the surface. A bond here is a distance within about 0.4 Å of the sum of two covalent radii.", "scale": "The calculation gives only differences, so each functional is made to match one measured line of each element, which no shift depends on: Br 3d5/2 at 77.36 eV in HBr gas (as given by Beach, 1985); Ir 4f7/2 at 60.8 eV from the Fermi level in iridium (as given by the X-Ray Data Booklet).", "known_errors": "Our lab check was on faces of metals, clean and with atoms or small molecules. r²SCAN missed 19 measured shifts of the substrate's own top atoms by 0.07 eV on average, or 20% of their mean size (RPBE by 0.06 eV and PBEsol by 0.06 eV), and by 0.1 at most, and had the right sign in 15 of the 15 of 0.2 eV or more. It missed 34 binding energies by 0.20 eV on average, or 0.05% (RPBE by 0.26 eV and PBEsol by 0.27 eV), and by 0.7 at most. In a change of those from one species or surface to another it missed by 0.29 eV, or 23% of the changes' mean size. That met our own marks. On the molecules by which we chose the PAW files, r²SCAN's shifts differed on average from those of all-electron PySCF, whose whole core relaxes, by 0.08 eV for Br (3%; 4 molecules; 0.01 eV in the final-state part alone). No all-electron calculation has tested the frozen core of Ir. In tests on Al, Cu or Ru, a line moved by 0.02 eV on average and 0.07 at most with the holes twice as far apart, at the same coverage (6 holes, in PBEsol); by 0.01 eV on average and 0.02 at most with a finer k-mesh (6 holes, in PBEsol); by 0.04 eV on average and 0.14 at most with a cutoff of 600 eV and exact projectors (6 holes, in r²SCAN). At the top of a tall species the holes' distance moved one by 0.11 eV. No thicker slab of a metal was tested. No shift of a surface species from a free molecule was checked against measurements, and such a one also has the error of the face's vacuum level. The lines are for this coverage, and include the field of the species in the other cells. In three PBEsol tests outside metals, a quarter of the coverage moved a line by 0.14 to 0.37 eV, or 14 to 27% of the species' change to the vacuum level. A line also depends on its structure: bonds 0.02 Å shorter moved one molecule's Hf 4f by 0.22 eV.", "substrate": {"about": "Its own lines are of a hole in a supercell of 64 atoms of the bulk crystal, at the slab's calculated lattice. The scales' crystals have lattices of their own, so even a pure metal's line can differ a little from the one that sets its scale.", "binding_energy_eV": {"Ir 4f7/2": {"r²SCAN": 60.81, "RPBE": 60.81, "PBEsol": 60.81}}, "clean_face's_work_function_eV": {"r²SCAN": 5.71, "RPBE": 5.47, "PBEsol": 5.73}, "work_function_with_the_species_in_r²SCAN_eV": 5.93}, "lines": [{"line": "Br 3d5/2", "atom": "Br1", "which_is": "Br, bonded to Ir of the surface", "atoms_like_it_with_itself": 1, "bond_lengths_ang": {"surface Ir": [2.43]}, "height_over_the_clean_face's_outermost_heavy_atom_ang": 1.2, "binding_energy_eV": {"r²SCAN": 67.33, "RPBE": 67.52, "PBEsol": 67.51}, "shifts": [{"from": "free HBr's Br bonded to H", "eV": {"r²SCAN": -4.32, "RPBE": -4.37, "PBEsol": -4.11}, "initial-state_part_in_r²SCAN_eV": -0.22, "final-state_part_in_r²SCAN_eV": -4.1}], "in_r²SCAN": {"bader_charge_without_and_with_the_hole_e": [-0.27, 0.12], "species'_gain_of_bader_electrons_with_the_hole": 0.61, "correction_for_the_hole's_images_already_included_eV": -0.02}}, {"line": "Ir 4f7/2", "atom": "Ir2", "which_is": "surface Ir bonded to 9 Ir, and to Br of the species", "atoms_like_it_with_itself": 1, "bond_lengths_ang": {"Ir": "2.71 to 2.74", "species Br": [2.43]}, "height_over_the_clean_face's_outermost_heavy_atom_ang": -1.2, "binding_energy_eV": {"r²SCAN": 60.5, "RPBE": 60.52, "PBEsol": 60.53}, "shifts": [{"from": "the substrate's own line", "eV": {"r²SCAN": -0.31, "RPBE": -0.29, "PBEsol": -0.28}, "initial-state_part_in_r²SCAN_eV": -0.36, "final-state_part_in_r²SCAN_eV": 0.05}], "in_r²SCAN": {"bader_charge_without_and_with_the_hole_e": [0.06, -0.11], "correction_for_the_hole's_images_already_included_eV": 0.0}}], "agreement_of_the_functionals": {"shifts_whose_sign_they_agree_on": 2, "shifts_whose_sign_they_disagree_on": 0, "their_mean_span": "0.14 eV, or 6% of the shifts' mean size"}, "clean_face's_top_atoms'_binding_energies_in_r²SCAN_eV": ["Ir bonded to O and 9 Ir, 1.2 Å deep: 60.71", "Ir bonded to 9 Ir, 1.3 Å deep: 60.08", "Ir bonded to 12 Ir, 3.4 Å deep: 60.88"], "structure": {"about": "In Å, with z along the outward normal. The atoms with lines are numbered, and the rest of the species and the slab's nearest atoms follow.", "cell_ang": [[10.844, 0.0, 0.0], [-5.422, 9.391, 0.0], [0.0, 0.0, 20.0]], "atoms": ["Br1 0.00 0.00 0.00", "Ir2 0.01 -0.01 -2.43", "Ir 0.01 -1.56 -4.66", "Ir 1.36 0.77 -4.66", "Ir -1.33 0.77 -4.67", "Ir 1.31 2.40 -2.44", "Ir 2.74 -0.08 -2.44", "Ir -1.42 -2.33 -2.44", "Ir 1.44 -2.33 -2.44", "Ir -2.72 -0.08 -2.44", "Ir -1.29 2.40 -2.44", "O 2.73 1.57 -1.26", "O -2.71 1.56 -1.26", "O 0.01 -3.14 -1.26"]}, "run_times": ["the ground state of a slab in VASP, in PBEsol and then RPBE and then r²SCAN (69 atoms): 3,964 s on 16 vCPUs (AMD EPYC).", "a core hole of a slab in VASP, in PBEsol and then RPBE and then r²SCAN, 2 runs (69 atoms): 2,346 to 3,121 s each on 16 vCPUs (AMD EPYC, Intel Xeon)."]}